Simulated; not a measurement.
{"step": "AlH(CH3)2* → Al(CH3)2* + H*", "covered_by": "CH3*, 7 in the cell, or 7.5 a nm²", "face": "NiAl(110)", "about": "Part of a network of reactions for the thermal atomic layer deposition of NiAl on itself. The slab was cut from the crystal at rev-vdW-DF2's lattice (a = 2.881 Å), and is 6.2 Å thick, with its lowest 50% of atoms held and Al and Ni outermost. In rev-vdW-DF2 it had the lowest surface energy of 8 endings of 5 low-index faces that aren't polar, each in its smallest cell, at chemical potentials midway between those of the film's equilibria with its two neighbouring solids. In rev-vdW-DF2's tests of this slab with Cl, CO and an adatom, a finer k-mesh than the energies' moved an energy of adsorption by up to 0.02 eV (1.2%), a wider cell (where the site was the same) by 0.01 eV (1.1%), and more held layers by 0.04 eV (2.9%), where the percentages are of those energies' mean size.", "method": "Plane-wave PAW DFT in our DFT code. rev-vdW-DF2 made the structures and vibrations, from starts that learned potentials proposed, and r²SCAN+rVV10, optB88-vdW and RPBE are single points on those structures. optB88-vdW is close kin to rev-vdW-DF2, so their agreement shows little. RPBE has no dispersion, so it binds large fragments too weakly, to the slab and to each other. A star marks what is adsorbed. Energies are electronic, with no zero-point energy unless they say so. PET-MAD ran with D3 dispersion. The slab is Al32Ni32, with its lowest 32 atoms held, in a cell of 0.94 nm² by 22.5 Å, with a dipole correction. Its k-mesh is 2×2 shifted for structures and 3×3 for energies, which are extrapolated from a Gaussian smearing of 0.2 eV. Each energy had a search for lower electronic states. rev-vdW-DF2's also tested for a magnet, and the other methods have spin only where it found one. In a bond or a structure the slab's atoms are marked (s) and the layer's (l), and z is from the slab's highest atom under the layer alone. Atoms count as bonded within 1.22 times the sum of their covalent radii plus 0.1 Å, and hollows of different stacking aren't told apart. Wavenumbers are with the slab held still, so by the reduced mass the stretch of a bond to one of its atoms is too low, by up to about half where that atom is much the lighter. The layer is held still too, so the stretch of a heavy atom's bond to one of its light atoms can be several times too low. The layer's copies are spectators, and whatever the equation names is added to them. Every structure has that same count, which stay whole on the slab but are arranged anew, and its energy is taken against the layer alone, as its own search arranged it, which needn't be the lowest way. What is added can squeeze the spectators into the rest of a small cell, which can cost more than on a wide face at this coverage. Only a metal atom that is added, bare or in a complex, may bond to spectators, and not if one of its ligands is their like. Any other bond to one counts as another species, and so as another step. Whether such a layer would form, or last at a process's temperature, isn't tested here. Each reactant and product is at its lowest found, in a cell of its own with the whole layer. But AlH(CH3)2* was sought by landing the free molecule, so a lower form may lie behind a barrier. A path may pass through such a form, and the values still count from the given one.", "the_layer_alone_in_rev-vdW-DF2": {"copies_by_their_bonds": {"C to 1 Al and 2 Ni": 4, "C to 1 Al": 3}}, "search": "The learned potential PET-MAD began 18 scans and 40 guesses with the bonds half made, tried tops in 96 further arrangements of the spectators, and refined the lowest. DFT tried 3 of its lowest paths, and a lower one may exist. Moves between sites, of the spectators too, are taken to be faster than the step.", "known_errors": ["Against 15 barriers of small molecules on Ru, Rh, Ir and NiAl, derived from measurements (three are those of functionals that match molecular beams, one of them RPBE), the mean absolute error was 0.41 eV (46% of the mean size) in rev-vdW-DF2, 0.50 (55%) in r²SCAN+rVV10, 0.35 (39%) in optB88-vdW and 0.16 (18%) in RPBE. On average rev-vdW-DF2 put the 7 from the gas 0.56 eV (77%) too low, the 5 splittings on the surface 0.29 eV (31%) too low and the 3 recombinations 0.28 eV (22%) too high. In rev-vdW-DF2, 29 differences between them of over 0.2 eV (0.87 on average) were 58% off, and 86% had the right sign. So rev-vdW-DF2 missed our pass mark (0.2 eV and 25%, with differences under 50% off and 85% right in sign). RPBE met it. Trends between faces are barely tested. No measured case had a halogen, a precursor or a large ligand, or was on Mo or a silicide.", "In all 26 whole reactions that were checked against tabulated enthalpies (of metal halides, carbonyls and RuO₄), all four methods put the way from the gaseous precursor to the film too far uphill, by a mean 1.6 to 1.9 eV a molecule (47% to 57% of the mean size). Their spread doesn't show this error, and how it's shared among the steps is unknown.", "That check is of clean faces. Among spectators only two values were checked, water's binding among O on Ru and CO's barrier to burning among O on Rh (with 0.44 of a layer, against the measured 0.5), and the mean absolute error was 0.18 eV (20% of the mean size) in rev-vdW-DF2, 0.33 (37%) in r²SCAN+rVV10, 0.18 (21%) in optB88-vdW and 0.27 (30%) in RPBE. These are too few for a pass.", "A lower arrangement may exist. A fragment that is no step's reactant has seldom had such a start.", "Of 161 random states and tops on covered faces, a search twice as long from another seed found one lower by over 0.1 eV for 29 (18%), by 1.12 eV at most, and only a higher one for 25. It found one for 1 of the 2 that had none.", "In 14 random cases with no spin in the narrower cells, VASP's r²SCAN+rVV10 gave the saddles' heights over their two ends within 0.008 eV of this program's on average (1.0% of their mean size), and 0.04 eV at worst."], "outcome": "The top is a saddle that was converged on DFT's forces, with a negative curvature along its mode. DFT relaxations from its two sides gave the structures before and after it. Those could stop at 0.05 eV/Å, so either may be a shelf and no true minimum.", "top_above_the_reactants_eV": {"covered": {"r²SCAN+rVV10": 0.24, "optB88-vdW": 0.28, "RPBE": 0.28}, "clean": {"rev-vdW-DF2": 0.06, "r²SCAN+rVV10": 0.05, "optB88-vdW": 0.08, "RPBE": 0.06}}, "top_above_the_free_molecule_eV": {"covered": {"r²SCAN+rVV10": -1.17, "optB88-vdW": -0.71, "RPBE": 0.6, "signs": "differ, but only by RPBE's"}, "clean": {"rev-vdW-DF2": -1.72, "r²SCAN+rVV10": -2.04, "optB88-vdW": -1.64, "RPBE": -1.01}}, "top_above_the_products_eV": {"covered": {"r²SCAN+rVV10": 0.16, "optB88-vdW": 0.39, "RPBE": 0.5}, "clean": {"rev-vdW-DF2": 0.17, "r²SCAN+rVV10": 0.19, "optB88-vdW": 0.15, "RPBE": 0.17}}, "reaction_energy_eV": {"covered": {"rev-vdW-DF2": -0.04, "r²SCAN+rVV10": 0.08, "optB88-vdW": -0.11, "RPBE": -0.22, "range": "0.30 eV, 267% of their mean size (0.19 eV without RPBE)", "signs": "differ"}, "clean": {"rev-vdW-DF2": -0.1, "r²SCAN+rVV10": -0.14, "optB88-vdW": -0.07, "RPBE": -0.11}}, "rise_of_the_top_from_the_clean_face_eV": {"r²SCAN+rVV10": 0.87, "optB88-vdW": 0.93, "RPBE": 1.6, "signs": "agree"}, "entrance": "PET-MAD pressed the molecule through the layer onto the slab and lifted it off in several ways, and DFT relaxed only the highest point of the lowest one or two, with the height of its centre held and springs that keep its bonds from stretching far, which can raise it. A point whose layer then moved by over 0.8 Å is passed over, so the easiest way in may be lower. It lay 4.8 Å from the slab, and at -0.36 eV against the free molecule in rev-vdW-DF2. So no clear barrier over the gas was seen, but the potential may hide one further in.", "rates": {"about": "By transition-state theory, at kT/h over the highest in free energy of the top and the two sides, with no tunnelling, diffusion or count of equivalent paths. Where two fragments meet, a constant is per site, and is to be multiplied by both coverages. The adsorbate's atoms vibrate harmonically on a rigid slab, with imaginary modes and those under 50 cm⁻¹ raised to that, which understates the entropy of what is loosely bound. They leave out the layer's own vibrations and the entropy of its arrangements.", "°C": [200, 300, 400], "forward": {"rev-vdW-DF2_zero_point_change_to_the_top_eV": -0.05, "rev-vdW-DF2_prefactor_over_the_top_at_300_°C_per_s": "7.5e+12", "log10_rate_constant_per_s": {"rev-vdW-DF2": [10.7, 11.1, 11.4], "r²SCAN+rVV10": [10.8, 11.2, 11.5], "optB88-vdW": [10.4, 10.9, 11.2], "RPBE": [10.4, 10.9, 11.2], "range": [0.4, 0.3, 0.3], "range_without_RPBE": [0.4, 0.3, 0.3]}}, "backward": {"rev-vdW-DF2_zero_point_change_to_the_top_eV": 0.03, "rev-vdW-DF2_prefactor_over_the_top_at_300_°C_per_s": "7.5e+11", "log10_rate_constant_per_s": {"rev-vdW-DF2": [8.5, 9.1, 9.5], "r²SCAN+rVV10": [9.9, 10.2, 10.5], "optB88-vdW": [7.5, 8.2, 8.8], "RPBE": [6.3, 7.2, 7.9], "range": [3.6, 3.0, 2.6], "range_without_RPBE": [2.4, 2.0, 1.7]}}, "from_the_gas": {"about": "Of an ideal gas that is trapped at every collision, and then either leaves or takes this step, on 15 sites a nm². It assumes a free way to where the path begins, which may be a ready hole in the layer, so the real chance may be orders of magnitude lower.", "collisions_per_site_and_s_at_10_Pa": [11000.0, 9600.0, 8900.0], "log10_chance_per_collision_if_the_way_in_is_free": {"rev-vdW-DF2": [0.0, -0.2, -0.8], "r²SCAN+rVV10": [0.0, 0.0, 0.0], "optB88-vdW": [-0.1, -0.7, -1.4], "RPBE": [-13.5, -12.2, -11.2], "range": [13.5, 12.2, 11.2], "range_without_RPBE": [0.1, 0.7, 1.4]}}}, "in_rev-vdW-DF2": {"apart": {"AlH(CH3)2*": "Al to 2 Al and 2 Ni; H to 1 Ni", "Al(CH3)2*": "Al to 2 Al and 1 Ni", "H*": "H to 1 Al and 2 Ni"}, "along_the_path": {"before": {"eV_against_the_top_on_the_structures_mesh": -0.12, "parting_Al1–H10_Å": 1.86, "bonded": "Al to 2 Al and 2 Ni; H to 1 Ni"}, "top": {"eV_against_the_top_on_the_structures_mesh": 0.0, "parting_Al1–H10_Å": 2.49, "bonded": "Al to 2 Al and 2 Ni; H to 1 Ni"}, "after": {"eV_against_the_top_on_the_structures_mesh": -0.09, "parting_Al1–H10_Å": 3.13, "bonded": "Al to 2 Al and 2 Ni; H to 2 Ni"}}, "at_the_top": {"bonds_to_the_slab_Å": {"Al1–Ni(s)": [2.52, 2.67], "Al1–Al(s)": [2.94, 2.98], "H10–Ni(s)": [1.53]}, "own_bonds_Å": {"Al1–C2": 2.0, "Al1–C6": 2.0}, "bader_charge_e": 0.18, "bader_charges_e": {"Al1": 1.9, "C2": -0.68, "C6": -0.68}, "work_function_eV": {"the_layer_alone": 4.01, "with_it": 4.44}, "wavenumbers_cm-1": "465i 106 121 163 173 195 236 276 308 358 491 542 558 598 620 644 724 1159 1175 1398 1399 1415 1422 1738 2924 2928 2983 2991 3051 3059", "to_the_nearest_spectators_Å": ["H8–H(l) 2.13", "H4–H(l) 2.13", "C6–H(l) 2.25"], "structure_Å": "Al1 0.00 0.00 1.87; C2 -1.25 0.76 3.24; H3 -1.61 -0.12 3.80; H4 -2.12 1.38 2.99; H5 -0.62 1.33 3.94; C6 1.15 -0.98 3.18; H7 0.46 -1.63 3.74; H8 2.02 -1.58 2.90; H9 1.50 -0.21 3.90; H10 1.33 1.86 0.87; Al(s) -1.69 1.04 -0.35; Al(s) 1.54 -1.24 -0.32; Ni(s) 0.74 1.07 -0.29; Ni(s) -0.83 -1.16 -0.39; H(l) 2.77 -3.12 1.62; H(l) -2.74 2.87 1.60; H(l) 2.81 0.37 2.46"}}, "notes": ["In RPBE the reactant lies above the free molecule at this structure, so barriers and rates from that state mean little there."], "doubts": ["Some of these results are doubtful; see the notes after them."], "notes_on_the_results": {"doubts": ["In rev-vdW-DF2 1 of 6 starts of AlH(CH3)2* didn't stay as they were. The lowest of those became Al(CH3)2* + H*, 0.36 eV above the given state, which may be short-lived.", "In rev-vdW-DF2 1 of 5 starts of Al(CH3)2* didn't stay as they were. The lowest of those bonded to a spectator, or changed or pushed off one, 0.12 eV below the given state, which may be short-lived."]}, "run_times": ["a search for a fragment's layers with the learned potential PET-MAD (128 atoms): 3,520 s on 16 vCPUs (AMD EPYC).", "anneals by molecular dynamics, and relaxations with a learned potential, and not DFT (92 atoms): 120 s on one shared H100.", "relaxations with a learned potential, and not DFT (92 atoms): 2 s on one shared H100.", "rev-vdW-DF2 relaxation of a slab in our DFT code, 5 runs (92 atoms): 35 to 398 s each on 16 vCPUs (AMD EPYC, Intel Xeon).", "rev-vdW-DF2 single point on a slab in our DFT code, with a search for lower electronic states, 3 runs (92 to 102 atoms): 15 to 267 s each on 16 vCPUs (AMD EPYC, Intel Xeon).", "a search for a fragment's poses with the learned potential PET-MAD (74 atoms): 594 s on 16 vCPUs (AMD EPYC).", "a search for a step's saddles with the learned potential PET-MAD, 2 runs (74 to 102 atoms): 995 to 1,346 s each on 16 vCPUs (AMD EPYC, Intel Xeon).", "a search for a fragment's poses among spectators with the learned potential PET-MAD (102 atoms): 884 s on 16 vCPUs (Intel Xeon).", "rev-vdW-DF2 search for a saddle and its ends in our DFT code, with the learned potential PET-MAD choosing the steps (102 atoms): 584 s on 16 vCPUs (AMD EPYC).", "r²SCAN+rVV10 single point on a slab in our DFT code, with a search for lower electronic states, 2 runs (92 to 102 atoms): 76 to 88 s each on 16 vCPUs (AMD EPYC).", "optB88-vdW single point on a slab in our DFT code, with a search for lower electronic states, 2 runs (92 to 102 atoms): 28 to 31 s each on 16 vCPUs (AMD EPYC).", "RPBE single point on a slab in our DFT code, with a search for lower electronic states, 2 runs (92 to 102 atoms): 21 to 104 s each on 16 vCPUs (AMD EPYC, Intel Xeon).", "rev-vdW-DF2 force constants of an adsorbate by finite differences in our DFT code, 2 runs (102 atoms): 276 to 539 s each on 16 vCPUs (AMD EPYC, Intel Xeon)."]}